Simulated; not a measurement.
{"title": "On ScF₃(100) at its fivefold site, SnCl₄ hands one Cl to one Sc atom, and leaves with one of the surface's halogen atoms", "sort": "barrier of a ligand exchange", "process": "A model of a step in thermal atomic layer etching. Materials and reagents are varied systematically, so this pair needn't be a known or workable etch.", "equation": "F* + SnCl₄ → Cl* + SnFCl₃", "notation": "A star marks what is bound to the surface. Each gas is the one written molecule, though some would condense or form dimers, as those of Al and Ga do strongly.", "surface": "ScF₃(100) at its fivefold site. The reacting atom is one of the top Sc atoms, chosen for its low coordination. It starts with 5 F as neighbours, of which no F is terminal. Only paths that hand the ligand to that atom were searched.", "series": [{"series": "On fluorides and fluorinated surfaces, SnCl₄ hands one Cl to a metal atom, and leaves with one of the surface's halogen atoms", "what_changes": "the surface", "here": "ScF₃(100) at its fivefold site"}, {"series": "On ScF₃(100) at its fivefold site, a reagent hands one Cl to one Sc atom, and leaves with one of the surface's halogen atoms", "what_changes": "the reagent", "here": "SnCl₄"}, {"series": "On ScF₃(100) at its fivefold site, MCl₄ hands one Cl to one Sc atom, and leaves with one of the surface's halogen atoms", "what_changes": "the central atom M", "here": "Sn"}], "method": {"slab": "The slab was cut from the crystal, at r²SCAN+rVV10's lattice, as a stoichiometric and nonpolar one whose ending the learned potential PET-MAD chose. Both its sides were relaxed in r²SCAN+rVV10 before its lowest atoms were held. For this record DFT relaxed all but the 35 held atoms of the slab's 120 (Sc₃₀F₉₀), in a periodic cell of 12.72 by 12.72 Å at 90° (1.62 nm²) that is 27.5 Å high.", "dft": "Plane-wave PAW DFT, with a cutoff of 570 eV (around which the plane waves fade out), the Γ point alone, Gaussian smearing of 0.02 eV and a dipole correction. Each gas is one molecule in a box, at the same cutoff. Structures were converged on r²SCAN+rVV10's own forces, to 0.03 eV/Å unless a doubt says otherwise, by our optimiser, in which a learned potential only chooses the next point. Each energy is then a single point with a search for lower electronic states, magnetic ones included. The values in HSE06-D3(BJ), rev-vdW-DF2, RPBE and ωB97M-V are such single points on r²SCAN+rVV10's structures, and not those methods' own minima or saddles. RPBE has no dispersion term, so can put a state that dispersion binds, as it does a large adsorbed molecule, far too high.", "search": "Paths were searched with the potential PET-MAD (PET-MAD-S 1.6, learned from r²SCAN without spin), with D3(BJ) added. From 64 choices of reacting atoms it relaxed 444 poses with the bonds half made, tried to climb from 63 of them to saddles, and drove the bonds from 30 other starts, and found 32 paths, repeats included. The choices were of these sorts: Sn goes to a bridging F of the same Sc atom; Sn goes to a terminal F that isn't bonded to that Sc atom. 3 of the lowest paths were then tried in the DFT run that was kept. The record gives one that runs downhill from the gas if there is one, and otherwise the lowest, preferring those without side reactions. A lower path, or another reaction altogether, may exist. Any barrier between the gas and the path's start wasn't searched for in DFT. Where a path's products lie above its saddle, it was ranked mostly by their energy in the potential. The potential also searched for deeper bound states, from about 30 starts in which the ligand had already passed. By the potential, none was deep enough for its rise to the products to exceed the path's largest. DFT relaxed the adsorbed complex from a given start, which one of this case's own DFT runs had met and passed over.", "zero_point_terms": "They are harmonic, from the vibrations of 13 atoms at and around the reacting bonds, with all the others held.", "warnings": "The optimiser's points go through the program's interface for dynamics, which can warn of a trajectory's energy whenever the search jumps to an unrelated structure. A real change of electronic state at a given structure shows against its single point, and is then listed as a doubt."}, "known_errors": ["This sort missed our check against the temperatures at which chlorosilanes begin to exchange Cl for F on fluoride powders, which tests only an order. Over 14 cases, the path's highest point over the free reagent in r²SCAN+rVV10 put 16 of 22 like pairs (73%) in the measured order, where the mark was 75% and chance gives 50%. No other reagent or sort of surface was tested. Si(CH₃)₄, which doesn't react, lay above SiCl₄ on 5 of the 5 fluorides that have both values, where the mark was 5 of 6. No single step's measured barrier was found.", "A search with twice the effort and another seed led DFT to a highest saddle or a product over 0.1 eV lower in 8 of 28 repeated cases (by up to 1.19 eV), and to another sort of outcome in 3. On bare oxides alone, it found a lower one in 4 of 7. A finer k-mesh changed 14 cases' energies by 0.003 eV on average (0.4% of their mean size), and by at most 0.01.", "Molecules and crystals passed our check of the changes between like cases, against measured or tabulated enthalpies, which include the vibrations that these energies lack. r²SCAN+rVV10's mean errors, with their shares of the enthalpies' mean size, were 0.17 eV (5%) for 19 sublimations of halides, 0.10 eV (9%) for 13 gaseous dimers and adducts, 0.31 eV (33%) for 9 gas reactions that each exchange two to four F for Cl (half of it from InF₃ alone) and 0.33 eV (35%) for 4 reactions that form gaseous acetylacetonates. In the first two groups its values mostly lie above the enthalpies. On r²SCAN+rVV10's structures the four shares were 4, 8, 50 and 52% in HSE06-D3(BJ); 11, 10, 39 and 46% in rev-vdW-DF2; 43, 42, 41 and 53% in RPBE; 4, 5, 35 and 24% in ωB97M-V.", "Energies are electronic ones, extrapolated to no smearing, with no zero-point, thermal or entropy terms and no spin–orbit coupling. They hold for this slab and coverage, and the slab's size wasn't varied for this case."], "reacting_bonds": {"site_and_mechanism": "Sn goes to a terminal F that isn't bonded to that Sc atom", "bonds_to_form": ["Cl124–Sc23", "Sn121–F115"], "bonds_to_break": ["Sn121–Cl124"]}, "outcome": "No saddle was found on this path. The atoms were dragged into the product's bonding, and fell out of it when they were let go. So as far as it was followed, the step needs only the rise to the products apart. The rest of the way to the gas wasn't calculated.", "values": [{"quantity": "rise with no saddle", "definition": "The energy of the products apart less that of the adsorbed complex. r²SCAN+rVV10 found no saddle on the way. The other methods didn't test for one.", "eV": {"r²SCAN+rVV10": 2.21, "HSE06-D3(BJ)": 1.94, "rev-vdW-DF2": 1.61, "RPBE": 0.18, "ωB97M-V": 2.1}, "agreement": "The slab's 4 methods with dispersion span 0.60 eV, or 27% of r²SCAN+rVV10's value.", "zero_point_term_to_add_eV": {"r²SCAN+rVV10": -0.05}}, {"quantity": "largest rise", "definition": "Each method's own largest rise from one state to a later one, between the reactants and the products, among the states that it calculated. In r²SCAN+rVV10 it's from the adsorbed complex to the products apart.", "eV": {"r²SCAN+rVV10": 2.21, "HSE06-D3(BJ)": 1.94, "rev-vdW-DF2": 1.61, "RPBE": 0.63, "ωB97M-V": 2.1}, "agreement": "The slab's 4 methods with dispersion span 0.60 eV, or 27% of r²SCAN+rVV10's value.", "zero_point_term_to_add_eV": {"r²SCAN+rVV10": -0.05}}, {"quantity": "adsorption energy", "definition": "The energy of the adsorbed complex less that of the reactants apart. It's negative where the gas binds. That state is a chemically bound adduct, with Sn121–F115 formed. Only places near the reacting sites were searched.", "eV": {"r²SCAN+rVV10": -1.84, "HSE06-D3(BJ)": -1.47, "rev-vdW-DF2": -1.15, "RPBE": 0.44, "ωB97M-V": -1.76}, "agreement": "The slab's 4 methods with dispersion agree on the sign, and span 0.69 eV, or 38% of r²SCAN+rVV10's value. RPBE, without dispersion, has the opposite sign to r²SCAN+rVV10.", "zero_point_term_to_add_eV": {"r²SCAN+rVV10": 0.05}}, {"quantity": "reaction energy", "definition": "The energy of the products apart less that of the reactants apart. It's negative where the step releases energy. The surface after was relaxed from this path's end, and may not be in its lowest form.", "eV": {"r²SCAN+rVV10": 0.36, "HSE06-D3(BJ)": 0.47, "rev-vdW-DF2": 0.46, "RPBE": 0.63, "ωB97M-V": 0.34}, "agreement": "The slab's 4 methods with dispersion agree on the sign, and span 0.13 eV, or 36% of r²SCAN+rVV10's value. RPBE, without dispersion, has the same sign as r²SCAN+rVV10.", "zero_point_term_to_add_eV": {"r²SCAN+rVV10": 0.0}}], "notes": ["DFT also converged a saddle of a proposed path, at +0.22 eV from the reactants apart, which isn't on the path that is given.", "The first search's path had its top at -0.01 eV from the reactants apart in r²SCAN+rVV10, and a saddle at which none of the step's bonds was clearly changing. So the search was repeated from another seed. This record gives the second path. The first's reaction energy is +0.52 eV."], "states": {"about": "All of these are r²SCAN+rVV10's, unless a key names another method. An atom's number is its place in the cell, and a bonded neighbour is any atom within about 1.3 times the sum of the covalent radii, which at a saddle can be a mere contact. Energies count from the surface before the step, with any arriving gas far away. A slab's gap and edges are those of the whole thin slab at its k-points, surface states and underside included, so they aren't the material's own. Where a molecule has no bound empty level, its LUMO is a state of its box. The dipole is the whole cell's, and is positive where its positive end is on top. A bond is called parted once it's over a fifth longer than at first, so its atoms can still be bonded neighbours.", "in_order": [{"state": "the surface before the step", "is": "a minimum", "bonded_neighbours_Å": {"Sc23": "F70 1.92, F97 1.98, F98 1.99, F99 1.99, F92 1.99", "F115": "Sc30 1.83"}, "bader_charges_e": {"Sc23": 2.27, "F115": -0.69}, "gap_eV": {"r²SCAN+rVV10": 5.96, "HSE06-D3(BJ)": 7.66}, "band_edges_from_the_vacuum_eV": {"r²SCAN+rVV10": {"highest_filled": -10.08, "lowest_empty": -4.12}, "HSE06-D3(BJ)": {"highest_filled": -11.18, "lowest_empty": -3.52}}, "dipole_e_Å": 0.01}, {"state": "the arriving gas", "is": "a molecule of SnCl₄", "lengths_Å": {"Sn121–Cl124": 2.3}, "bonded_neighbours_Å": {"Sn121": "Cl122 2.29, Cl123 2.29, Cl124 2.30, Cl125 2.30", "Cl124": "Sn121 2.30"}, "bader_charges_e": {"Sn121": 2.08, "Cl124": -0.52}, "homo_lumo_gap_eV": {"r²SCAN+rVV10": 4.75, "HSE06-D3(BJ)": 5.72}}, {"state": "the adsorbed complex", "is": "a minimum off the path, the lowest that was found with the gas whole, which may lie at another site", "energy_eV": -1.84, "lengths_Å": {"Sn121–Cl124": 2.49, "Sn121–F115": 2.01, "Sn121–F111": 2.09}, "bonded_neighbours_Å": {"F111": "Sc22 2.05, Sn121 2.09", "F115": "Sn121 2.01, Sc30 2.28", "Sn121": "F115 2.01, F111 2.09, Cl125 2.30, Cl123 2.45, Cl122 2.45, Cl124 2.49", "Cl124": "Sn121 2.49, Sc30 2.63"}, "bader_charges_e": {"F111": -0.76, "F115": -0.78, "Sn121": 2.35, "Cl124": -0.61, "sum over the atoms from the gas": 0.04}, "gap_eV": {"r²SCAN+rVV10": 4.4, "HSE06-D3(BJ)": 5.38}, "dipole_e_Å": 0.32, "other_bonds_since_the_reactants": "Sc23–Cl123, Sc29–Cl122, Sc30–Cl124 and F111–Sn121 formed, and Sc30–F115 parted"}, {"state": "the path's start", "is": "a minimum", "energy_eV": -1.63, "lengths_Å": {"Cl124–Sc23": 2.62, "Sn121–F115": 2.17, "Sn121–Cl124": 2.47}, "other_bonds_since_the_reactants": "Sc29–Cl125 and F111–Sn121 formed"}, {"state": "the path's end", "is": "no minimum, but the point to which the atoms were dragged", "energy_eV": 0.17, "lengths_Å": {"Cl124–Sc23": 2.64, "Sn121–F115": 1.91, "Sn121–Cl124": 4.33}, "other_bonds_since_the_reactants": "Sc30–Cl124 formed, and Sc30–F115 parted"}, {"state": "the surface after the step", "is": "a minimum", "lengths_Å": {"Cl124–Sc23": 2.66}, "bonded_neighbours_Å": {"Sc23": "F70 1.98, F97 1.99, F99 2.00, F98 2.05, F92 2.08, Cl124 2.66", "Cl124": "Sc30 2.51, Sc23 2.66"}, "bader_charges_e": {"Sc23": 2.26, "Cl124": -0.7}, "gap_eV": {"r²SCAN+rVV10": 4.98, "HSE06-D3(BJ)": 6.32}, "band_edges_from_the_vacuum_eV": {"r²SCAN+rVV10": {"highest_filled": -8.89, "lowest_empty": -3.91}, "HSE06-D3(BJ)": {"highest_filled": -9.6, "lowest_empty": -3.28}}, "dipole_e_Å": 0.19, "other_bonds_since_the_reactants": "Sc30–Cl124 formed"}, {"state": "the leaving gas", "is": "a molecule of SnCl₃F", "lengths_Å": {"Sn121–F115": 1.9}, "bonded_neighbours_Å": {"F115": "Sn121 1.90", "Sn121": "F115 1.90, Cl125 2.29, Cl122 2.29, Cl123 2.29"}, "bader_charges_e": {"F115": -0.69, "Sn121": 2.24}, "homo_lumo_gap_eV": {"r²SCAN+rVV10": 4.89, "HSE06-D3(BJ)": 5.87}}]}, "structures": {"about": "Positions in Å of the reacting groups and the atoms that hold them, with the vacuum along +z. The minima and saddles are r²SCAN+rVV10's. The slab is periodic in its plane, so two bonded atoms may be printed a cell apart.", "the path's start": "Sc23 8.89 1.27 15.94; Sc29 14.00 3.81 15.94; Sc30 12.67 0.07 16.14; F70 8.65 1.23 13.98; F92 10.78 0.56 15.63; F97 9.50 3.19 15.71; F98 7.03 1.87 16.22; F99 8.28 -0.62 16.14; F111 10.72 4.04 17.84; F115 12.17 1.05 17.78; Sn121 11.45 2.52 19.21; Cl122 10.70 4.06 20.78; Cl123 12.23 0.93 20.72; Cl124 9.33 1.48 18.52; Cl125 13.58 3.56 18.52", "the surface after the step": "Sc23 9.12 1.20 15.91; Sc29 14.07 3.80 15.92; Sc30 12.56 0.05 16.07; F70 8.68 1.44 13.99; F92 10.92 0.62 15.04; F97 9.66 3.10 16.14; F98 7.20 1.81 16.30; F99 8.39 -0.67 15.98; F111 10.15 5.14 18.18; Cl124 10.85 0.60 17.83"}, "run_times": ["search for a molecule's low forms with the learned potential OrbMol-v2, 2 runs (5 atoms): 13 to 14 s each on 8 vCPUs (AMD EPYC).", "search for the step's paths with the learned potential PET-MAD and D3(BJ), 2 runs (125 atoms): 7,270 to 10,035 s each on 16 vCPUs (AMD EPYC).", "r²SCAN+rVV10 relaxation, with the learned potential PET-MAD choosing the steps, 18 runs (120 to 125 atoms): 54 to 223 s each on 16 vCPUs (AMD EPYC, AMD EPYC 9755, Intel Xeon, Intel Xeon 6975P-C, Intel Xeon Platinum 8488C).", "r²SCAN+rVV10 single point, with a search for lower electronic states, 23 runs (120 to 125 atoms): 77 to 318 s each on 16 vCPUs (AMD EPYC, AMD EPYC 9755, Intel Xeon, Intel Xeon 6975P-C).", "r²SCAN+rVV10 relaxation of a molecule in the DFT code, with the learned potential PET-MAD choosing the steps, 4 runs (5 atoms): 15 to 35 s each on 8 vCPUs (AMD EPYC, AMD EPYC 9755, Intel Xeon).", "r²SCAN+rVV10 single point of a molecule in the DFT code, with a search for lower electronic states, 6 runs (5 atoms): 20 to 41 s each on 8 vCPUs (AMD EPYC, AMD EPYC 9755).", "r²SCAN+rVV10 search for saddles and their ends in the DFT code, with the learned potential PET-MAD choosing the steps, 2 runs (125 atoms): 2,683 to 7,406 s each on 16 vCPUs (AMD EPYC, AMD EPYC 9755).", "rev-vdW-DF2 single point of a molecule in the DFT code, with a search for lower electronic states, 5 runs (5 atoms): 17 to 48 s each on 8 vCPUs (AMD EPYC, AMD EPYC 9755).", "RPBE single point of a molecule in the DFT code, with a search for lower electronic states, 5 runs (5 atoms): 8 to 12 s each on 8 vCPUs (AMD EPYC, AMD EPYC 9755).", "HSE06-D3(BJ) single point of a molecule in the DFT code, with a search for lower electronic states, 3 runs (5 atoms): 20 to 66 s each on 8 vCPUs (AMD EPYC, AMD EPYC 9755).", "ωB97M-V single point of a molecule in the DFT code, with a search for lower electronic states, 3 runs (5 atoms): 51 to 82 s each on 8 vCPUs (AMD EPYC, AMD EPYC 9755).", "rev-vdW-DF2 single point, with a search for lower electronic states, 4 runs (120 to 125 atoms): 55 to 143 s each on 16 vCPUs (AMD EPYC, AMD EPYC 9755, Intel Xeon).", "RPBE single point, with a search for lower electronic states, 4 runs (120 to 125 atoms): 38 to 100 s each on 16 vCPUs (AMD EPYC, Intel Xeon, Intel Xeon 6975P-C).", "HSE06-D3(BJ) single point, with a search for lower electronic states (120 atoms): 437 s on 16 vCPUs (AMD EPYC).", "ωB97M-V single point, with a search for lower electronic states (120 atoms): 2,180 s on 16 vCPUs (Intel Xeon).", "rev-vdW-DF2 single points on 4 structures in the DFT code, with a search for lower electronic states (125 atoms): 369 s on 16 vCPUs (Intel Xeon 6975P-C).", "RPBE single points on 4 structures in the DFT code, with a search for lower electronic states (125 atoms): 245 s on 16 vCPUs (AMD EPYC).", "HSE06-D3(BJ) single points on 4 structures in the DFT code, with a search for lower electronic states (125 atoms): 88 s on one H100.", "ωB97M-V single points on 4 structures in the DFT code, with a search for lower electronic states (125 atoms): 191 s on one H100.", "r²SCAN+rVV10 force constants by finite differences in the DFT code, 9 runs (120 to 125 atoms): 700 to 2,232 s each on 16 vCPUs (AMD EPYC, AMD EPYC 9755, Intel Xeon, Intel Xeon 6975P-C).", "r²SCAN+rVV10 force constants by finite differences in the DFT code, 3 runs (5 atoms): 98 to 168 s each on 8 vCPUs (AMD EPYC, AMD EPYC 9755).", "rev-vdW-DF2 single points on 2 structures in the DFT code, with a search for lower electronic states (125 atoms): 206 s on 16 vCPUs (AMD EPYC 9755).", "RPBE single points on 2 structures in the DFT code, with a search for lower electronic states (125 atoms): 142 s on 16 vCPUs (AMD EPYC 9755).", "HSE06-D3(BJ) single points on 2 structures in the DFT code, with a search for lower electronic states (125 atoms): 36 s on one H100.", "ωB97M-V single points on 2 structures in the DFT code, with a search for lower electronic states (125 atoms): 100 s on one H100.", "search for bound states with the learned potential PET-MAD and D3(BJ), 2 runs (125 atoms): 382 to 405 s each on 16 vCPUs (AMD EPYC).", "HSE06-D3(BJ) single point, with a search for lower electronic states, 2 runs (120 to 125 atoms): 20 to 24 s each on one H100.", "ωB97M-V single point, with a search for lower electronic states (125 atoms): 51 s on one H100.", "ωB97M-V single point, with a search for lower electronic states, 2 runs (120 atoms): 54 to 58 s each on one H200.", "search for low forms with the learned potential PET-MAD and D3(BJ) (120 atoms): 970 s on 16 vCPUs (AMD EPYC).", "HSE06-D3(BJ) single point, with a search for lower electronic states (120 atoms): 16 s on one H200.", "r²SCAN+rVV10 relaxation of a molecule in the DFT code, with the learned potential OrbMol-v2 choosing the steps, 2 runs (5 atoms): 16 to 20 s each on 16 vCPUs (AMD EPYC).", "HSE06-D3(BJ) single point of a molecule in the DFT code, with a search for lower electronic states, 2 runs (5 atoms): 8 to 11 s each on one H200.", "ωB97M-V single point of a molecule in the DFT code, with a search for lower electronic states, 2 runs (5 atoms): 11 to 16 s each on one H200."]}